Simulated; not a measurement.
{"formula": "NiIrTe6", "space_group": "R-3", "property": "relaxed structure and formation energy", "method": {"name": "r²SCAN", "program": "dft", "known_error": "On compounds other than oxides and halides in our tests, it missed measured formation enthalpies by 0.06 eV per atom and volumes by 1.6% on average. Its competing phases and elements may have used any of our builds. Put on one zero, their energies agreed within 0.13 meV per atom in nine of ten, but about one magnetic run in fifty ended in another state."}, "notes": ["A learned potential took the relaxation's first steps, and DFT finished it. No distortion of lower symmetry was looked for, except any that an order of spins or orbitals brings, so the crystal may be unstable against one.", "The values with spin–orbit coupling rest on a further run, with no atom moved. All the others leave it out.", "The hull is built from a list of measured and predicted phases of these elements, in the same method. Most of those were relaxed by a learned potential and then loosely by DFT, which in a few left the potential's cell as it was.", "In our tests the cohesive energies of 22 transition metals missed by 0.4 eV per atom on average, and a compound carries its elements' errors in proportion.", "The states at the Fermi level are averaged over about 0.1 eV.", "The formation energy is relative to ferromagnetic fcc Ni, fcc Ir and trigonal Te.", "Our list of phases has no other structure of this formula, so none was compared."], "structure": {"cell": {"a": 6.518, "c": 16.079}, "sites": [["Ni", "3a", 0, 0, 0], ["Ir", "3b", 0, 0, 0.5], ["Te", "18f", 0.0035, 0.3095, 0.7485]], "relaxed_in": "r²SCAN", "before_relaxation": {"source": "a calculated one from the Alexandria database", "space_group": "R-3", "cell": {"a": 6.54, "c": 16.135}, "sites": [["Ni", "3a", 0, 0, 0], ["Ir", "3b", 0, 0, 0.5], ["Te", "18f", 0.0031, 0.3076, 0.7482]]}}, "values": {"formation_energy_eV_per_atom": -0.113, "energy_above_hull_meV_per_atom": 122, "cohesive_energy_eV_per_atom": 3.29, "band_gap_eV": 0.0, "states_at_fermi_level_per_eV_per_atom": 0.56, "unenhanced_sommerfeld_coefficient_mJ_per_K2_per_mol_of_atoms": 1.32, "density_g_per_cm3": 8.56, "volume_Å3_per_atom": 24.65, "magnetic_order": "none", "formation_energy_with_spin_orbit_eV_per_atom": -0.112, "band_gap_with_spin_orbit_eV": 0.0, "states_at_fermi_level_with_spin_orbit_per_eV_per_atom": 0.56, "dimensions_of_bonding": 3, "is_polar": false, "nearest_neighbours_Å": {"Ni–Te": 2.6, "Ir–Te": 2.65}, "neighbours": {"Ni": "6 Te at 2.60 Å [NiTe₆ octahedron, angles 83 to 97°]", "Ir": "6 Te at 2.65 Å [IrTe₆ octahedron, angles 84 to 96°]", "Te": "1 Ni at 2.60 Å and 1 Ir at 2.65 Å (Ni–Te–Ir 123°)"}, "lowest_mixture_of_other_formulas": [{"formula": "IrTe3", "space_group": "P2_1/c", "share_of_atoms": 0.5, "formation_energy_eV_per_atom": -0.301, "structure_is_by_analogy": true}, {"formula": "NiTe2", "space_group": "P-3m1", "share_of_atoms": 0.375, "formation_energy_eV_per_atom": -0.225, "structure_is_from": "the Materials Project"}, {"formula": "Te", "share_of_atoms": 0.125}], "energy_above_that_mixture_meV_per_atom": 122}, "notes_on_the_results": {"notes": ["Through its 6 Te, Ni shares corners with 6 Ir. Through its 6 Te, Ir shares corners with 6 Ni.", "No lower state came from starting with parallel or opposed spins. The first, coarse run had moments, which died in the relaxation."]}, "run_times": {"relaxation_and_ground_state": ["The learned potential PET-OMat, first guess at the structure, which DFT may not use (8 atoms): 9 s on 4 vCPUs (AMD EPYC).", "r²SCAN single point, 6 runs (8 atoms): from 10 s (6×6×6 k-mesh, light settings) to 20 s (448 k-points) on 4 vCPUs (AMD EPYC), summing to 94 s.", "r²SCAN single point, 3 runs (16 atoms, 108 k-points, spin-polarised, light settings): 14 to 33 s each on 16 vCPUs (AMD EPYC), summing to 77 s.", "r²SCAN relaxation, 2 runs (8 atoms, 6×6×6 k-mesh, spin-polarised, 6 steps): 16 to 19 s each on 16 vCPUs (AMD EPYC).", "r²SCAN single point with band energies (8 atoms, 6×6×6 k-mesh, bands at 172 k-points): 9 s on 16 vCPUs (AMD EPYC).", "r²SCAN single point with density of states (8 atoms, 98 k-points, 784-point k-mesh for the density of states): 9 s on 16 vCPUs (AMD EPYC).", "r²SCAN+SOC single point with density of states (8 atoms, 98 k-points, 784-point k-mesh for the density of states): 20 s on 16 vCPUs (AMD EPYC).", "Together these used 47 vCPU-minutes."]}}